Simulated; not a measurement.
{"formula": "LaRuIn", "space_group": "C2/m", "property": "plasma frequency and Fermi velocity", "method": {"name": "r²SCAN", "program": "The DFT code and BoltzTraP2 26.3.1", "known_error": "In our tests on 28 metals, its plasma frequencies missed the measured ones by 13% in the median and were mostly too high, most of all in the magnets Fe and FeSn, at 1.7 and 2.6 times the measured."}, "notes": ["BoltzTraP2 interpolated the bands from 384 irreducible k-points. The sums over the Fermi surface are at 300 K, without spin–orbit coupling. The plasma frequency is Drude's, unscreened. All electrons are taken to have one mean free path λ, which isn't calculated. Correlations that make electrons heavier are left out."], "structure": {"cell": {"a": 10.46, "b": 4.597, "c": 7.322, "beta": 126.15}, "sites": [["La", "4i", 0.0809, 0, 0.326], ["Ru", "4i", 0.3631, 0, 0.3435], ["In", "4i", 0.3108, 0, 0.916]], "relaxed_in": "r²SCAN", "starting_structure": "a calculated one from the Alexandria database"}, "values": {"plasma_frequency_eV": 2.88, "rms_fermi_velocity_1e5_m_per_s": 3.79, "resistivity_times_mean_free_path_1e-16_ohm_m2": 23.7, "lowest_plasma_frequency_eV": 2.63, "highest_plasma_frequency_eV": 3.16, "resistivity_times_mean_free_path_along_best_axis_1e-16_ohm_m2": 19.5, "resistivity_times_mean_free_path_along_worst_axis_1e-16_ohm_m2": 28.5}, "ground_state": {"method": "r²SCAN", "program": "dft", "energy_above_hull_meV_per_atom": 71, "magnetic_order": "none"}, "notes_on_the_results": {"notes": ["The plasma frequency is 3.16 eV at 3° from a, 2.83 at 3° from the normal to the ab plane and 2.63 along b, with a root mean square of 2.88. On their own k-mesh, these sums have 0.52 states per eV and atom at the Fermi level.", "The resistivity times λ is 19.5 × 10⁻¹⁶ Ω m² at 6° from a, 24.8 at 6° from the normal to the ab plane and 28.5 along b, with a harmonic mean of 23.7."]}, "run_times": {"this_property": ["r²SCAN single point with band energies, 3 runs (6 atoms, 360 k-points): from 7 s (bands at 157 k-points) to 15 s (bands at 320 k-points) on 16 vCPUs (Intel Xeon), summing to 35 s.", "BoltzTraP2, band interpolation and Boltzmann transport, 2 runs (6 atoms, 4 bands): 4 s (157 irreducible k-points) and 4 s (384 irreducible k-points) on 4 vCPUs (AMD EPYC).", "Together these used 9.9 vCPU-minutes."]}}